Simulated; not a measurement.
{"formula": "Ag3VO4", "space_group": "C2/c", "property": "relaxed structure and ground state", "method": {"name": "PBE+D3", "program": "dft", "in_general": "The crystal is relaxed with density functional theory in a plane-wave PAW code, using PBE+D3, with spin. That is PBE, a GGA functional, with the D3(BJ) correction for dispersion forces. DFT starts from a learned potential's guess (PET-MAD or PET-OMat) where that lies near the starting structure, and from the starting structure too where the guess goes far. A few collinear magnetic orders are tried wherever a moment survives, and the relaxation keeps the starting symmetry unless such an order lowers it. All this is at 0 K, for perfectly ordered crystals, without zero-point energy, spin–orbit coupling or a Hubbard U."}, "values": {"volume_Å3_per_atom": 14.41, "density_g_per_cm3": 6.32, "formation_energy_eV_per_atom": -1.071, "band_gap_eV": 0.85, "least_direct_gap_eV": 1.16, "magnetic_order": "none"}, "structure": {"cell": {"a": 9.974, "b": 5.034, "c": 10.166, "beta": 115.38}, "sites": [["Ag", "4a", 0, 0, 0], ["Ag", "8f", 0.2388, 0.4512, 0.0946], ["V", "4e", 0, 0.5468, 0.25], ["O", "8f", 0.0956, 0.3426, 0.3966], ["O", "8f", 0.1211, 0.2548, 0.7085]], "relaxed_in": "PBE+D3", "starting_structure": "a measured one from the Crystallography Open Database", "before_relaxation": {"space_group": "C2/c", "cell": {"a": 10.177, "b": 4.979, "c": 10.215, "beta": 115.69}, "sites": [["Ag", "4a", 0, 0, 0], ["Ag", "8f", 0.2398, 0.4592, 0.0977], ["V", "4e", 0, 0.5362, 0.25], ["O", "8f", 0.0936, 0.3343, 0.3973], ["O", "8f", 0.1185, 0.2639, 0.7107]]}}, "measured": ["Measured at 100 K: a = 10.177 Å, b = 4.979 Å, c = 10.215 Å and β = 115.69° (Cloet et al., Chemistry of Materials, 2012; COD 4001677). The relaxed volume is 1.1% smaller. In the measured cell, the relaxed fractional coordinates put every atom within 0.07 Å of its measured place."], "notes_on_the_results": {"notes": ["Relaxed Ag₃VO₄: space group C2/c, 16 atoms in the primitive cell, 14.41 Å³ per atom, 6.32 g/cm³", "Neighbours: Ag1 has 4 O (2 at 2.32 and 2 at 2.42 Å) and 4 Ag (2 at 3.13 and 2 at 3.15 Å) [AgO₄ square, angles 82 to 98°]. Ag2 has 4 O (2 at 2.15 to 2.17 and 2 at 2.46 to 2.55 Å, the nearest two 179° apart), 3 Ag (1 at 2.87, 1 at 3.13 and 1 at 3.15 Å) and 1 V at 3.15 Å. V has 4 O (2 at 1.72 and 2 at 1.75 Å) [VO₄ tetrahedron]. O1 has 1 V at 1.72 Å and 3 Ag (1 at 2.17, 1 at 2.42 and 1 at 2.55 Å). O2 has 1 V at 1.75 Å and 3 Ag (1 at 2.15, 1 at 2.32 and 1 at 2.46 Å).", "Formation energy: −1.071 eV per atom, from fcc Ag (space group Fm-3m), bcc V (space group Im-3m) and O₂ molecules.", "Magnetism: no moments. No lower state came from starting with parallel or opposed spins.", "Band gap (PBE+D3): 0.85 eV, indirect, from a point near k = (0, 0.58, 0) to a point near k = (0, 0.15, 0). The least direct gap is 1.16 eV, at a point near k = (0, 0.33, 0). Here k is in the reciprocal axes of the conventional cell."]}, "run_times": {"this_calculation": ["PBE+D3 single point, 6 runs (16 atoms): from 16 s (50 k-points, spin-polarised) to 52 s (64 k-points, spin-polarised, light settings) on 4 vCPUs (Intel Xeon), summing to 3.2 min.", "PBE+D3 relaxation (16 atoms, 50 k-points, 7 steps): 19 s on 4 vCPUs (Intel Xeon).", "PBE+D3 relaxation (16 atoms, 100 k-points, 2 steps): 5 s on 16 vCPUs (AMD EPYC).", "PBE+D3 single point with band energies (16 atoms, 108 k-points, bands at 170 k-points): 15 s on 16 vCPUs (Intel Xeon).", "PBE+D3 single point with band energies (16 atoms, 108 k-points, bands at 30 k-points): 23 s on 4 vCPUs (Intel Xeon).", "s-dftd3, D3 dispersion energies at several volumes (16 atoms): 1 s on 4 vCPUs (AMD EPYC).", "Together these used 21 vCPU-minutes."]}}